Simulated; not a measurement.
{"formula": "NH4B5O6(OH)4·2H2O", "space_group": "Aea2", "property": "band gap", "method": {"name": "HSE06, without phonons or spin–orbit coupling, but for the values that name the coupling", "program": "dft", "known_error": "In our tests on crystals of molecules or rare-gas atoms, HSE06's gap was 2 to 4.6 eV narrower than our G₀W₀'s and 3.8 narrower than one measured band gap, though 0.3 above one edge of absorption."}, "structure": {"cell": {"a": 11.253, "b": 10.88, "c": 8.966}, "sites": [["N", "4a", 0, 0, -0.0058], ["H", "8b", -0.0004, 0.2378, 0.2716], ["H", "8b", 0.0134, 0.1457, 0.6676], ["H", "8b", 0.0273, 0.4298, 0.4252], ["H", "8b", 0.0694, 0.0301, 0.0585], ["H", "8b", 0.1755, 0.3223, 0.2345], ["H", "8b", 0.2463, 0.1741, 0.6601], ["B", "4a", 0, 0, 0.4158], ["B", "8b", 0.1825, 0.3992, 0.8188], ["B", "8b", 0.2025, 0.0472, 0.5117], ["O", "8b", 0.0296, 0.3211, 0.2539], ["O", "8b", 0.0623, 0.4105, 0.8204], ["O", "8b", 0.0834, 0.0674, 0.5128], ["O", "8b", 0.2204, 0.1034, 0.1067], ["O", "8b", 0.2364, 0.3181, 0.7245], ["O", "8b", 0.2461, 0.4662, 0.4131]], "relaxed_in": "r²SCAN+rVV10", "starting_structure": "a measured one from the Crystallography Open Database"}, "values": {"band_gap_eV": 7.53, "gap_type": "direct", "valence_top_at": "Γ", "conduction_bottom_at": "Γ", "least_direct_gap_eV": 7.53, "band_gap_with_spin_orbit_eV": 7.53}, "ground_state": {"method": "r²SCAN+rVV10", "program": "dft", "energy_above_hull_meV_per_atom": 4, "band_gap_eV": 6.2, "magnetic_order": "none"}, "notes_on_the_results": {"notes": ["Spin–orbit coupling doesn't change the gap in r²SCAN on this structure, and so is taken not to change HSE06's."]}, "run_times": {"this_property": ["HSE06 single point with band energies (60 atoms, 16 k-points, bands at 3 k-points): 33 s on 16 vCPUs (AMD EPYC).", "r²SCAN single point (60 atoms, 18 k-points): 22 s on 4 vCPUs (Intel Xeon).", "r²SCAN single point (60 atoms, 96 k-points): 13 s on 16 vCPUs (AMD EPYC).", "r²SCAN single point with band energies, 2 runs (60 atoms, 18 k-points): 11 s (bands at 4 k-points) and 24 s (bands at 40 k-points) on 16 vCPUs (AMD EPYC).", "r²SCAN+SOC single point with band energies (60 atoms, 18 k-points, with a search for the band edges over many further k-points): 1.9 min on 16 vCPUs (AMD EPYC).", "Together these used 53 vCPU-minutes.", "Of these, the runs added for a study of the band edges with spin–orbit coupling (methods run: r²SCAN, r²SCAN+SOC) used 44 vCPU-minutes.", "A calculation may also rest on runs that weren't added for it."]}}